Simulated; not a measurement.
{"formula": "ScPoAt", "space_group": "Pmmn", "property": "Bader charges", "method": {"name": "r²SCAN+rVV10, with Bader's analysis of the density", "program": "our DFT code", "known_error": "In our tests on over 100 crystals, our DFT code's and VASP's mean charges of an element differed by 0.01 e in the median, and by about 0.3 e at most, in perchlorates, where our DFT code's match a calculation with all the electrons."}, "notes": ["A Bader charge is not an oxidation state: in a salt it's usually smaller, and in an alloy it also counts how the atoms share the space.", "Our own script averages the atoms' charges, and gives any maximum of the density on a bond between two like atoms of a non-metal or metalloid to those atoms.", "The values leave out spin–orbit coupling.", "The remaining notes are on the crystal's structure and ground state.", "Nearly all the compounds of At and Po from which the hull is built are copies of like elements' compounds, so a missing competing phase is likelier than usual.", "Spin–orbit coupling, left out unless a result names it, is strong in At. In our r²SCAN tests it raised four astatides' formation energies by 0.2 eV per At atom, lowered KAtF₄'s by as much, and narrowed the astatides' gaps by up to 0.9 eV.", "Without spin–orbit coupling, the gap in r²SCAN+rVV10 of a compound of Pb, Bi or Po can be far wider than the real one, as it is in PbTe and Bi₂Te₃.", "With spin–orbit coupling a gap in r²SCAN+rVV10 is usually too narrow, so it needn't be nearer the real one than the gap without."], "values": {"mean_charges_e": {"Sc": 1.66, "Po": -1.07, "At": -0.59}, "mean_basin_volumes_Å3": {"Sc": 12.3, "Po": 45.4, "At": 50.5}}, "structure": {"origin_choice": 2, "cell": {"a": 4.171, "b": 5.995, "c": 8.654}, "sites": [["Sc", "2a", 0.25, 0.25, 0.123], ["Po", "2b", 0.25, 0.75, 0.1253], ["At", "2b", 0.25, 0.75, 0.6292]], "relaxed_in": "r²SCAN+rVV10", "starting_structure": "a guess, made by putting other elements into another crystal's structure, with its cell estimated from like compounds, by learned potentials and a fit to DFT's volumes"}, "ground_state": {"method": "r²SCAN+rVV10", "program": "our DFT code", "energy_above_hull_meV_per_atom": 7, "magnetic_order": "none"}, "notes_on_the_results": {"notes": ["The remaining notes are on the crystal's structure and ground state.", "Spin–orbit coupling takes the ground state's density of states at the Fermi level from 0.00 to 0.07 per eV per atom."]}, "run_times": {"this_property": ["Our DFT code, r²SCAN+rVV10 single point with Bader charges (6 atoms, 180 k-points): 11 s on 4 vCPUs (AMD EPYC)."]}}